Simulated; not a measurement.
{"formula": "Ca3Pd2Au", "space_group": "P4/mmm", "property": "Mössbauer parameters", "of": {"nucleus": "197Au"}, "method": {"name": "r²SCAN", "program": "dft", "known_error": "In our tests on ten salts, and no alloy, its splittings missed the measured ones by 0.4 mm/s on average, and by as much where they were small."}, "notes": ["The parameters are for atoms at rest. They are calculated with harder PAW data than usual. Velocities are for the γ ray of 77.3 keV. The splitting has the sign of eQVzz, for the ground level's tabulated quadrupole moment Q of +547 mb (Stone, IAEA, INDC(NDS)-0833, 2021).", "Spin–orbit coupling is left out, which can move the gradients at and beside Au. In our tests it moved some heavy elements' by next to nothing, and Bi's in Bi₂Se₃ by over half.", "The line was fitted to shifts from −1.47 to +2.45 mm/s, so one outside that range may be further off."], "structure": {"cell": {"a": 3.55, "c": 10.561}, "sites": [["Ca", "1a", 0, 0, 0], ["Ca", "2g", 0, 0, 0.3259], ["Pd", "2h", 0.5, 0.5, 0.1624], ["Au", "1d", 0.5, 0.5, 0.5]], "relaxed_in": "r²SCAN", "starting_structure": "a calculated one from the Alexandria database"}, "values": {"sites": {"Au": {"isomer_shift_mm_per_s": null}}}, "ground_state": {"method": "r²SCAN", "program": "dft", "energy_above_hull_meV_per_atom": 25, "magnetic_order": "none"}, "notes_on_the_results": {"notes": ["At Au the isomer shift comes out as +6.79 mm/s.", "At Au the calculation gives a quadrupole splitting of 0.00 mm/s, from Vzz = −0.006 along c and η = 0 (a coarser mesh of k-points changes it by 0.07 mm/s), with Vzz in 10²¹ V/m². The mesh changes the quadrupole splitting by more than its size, so it isn't given as a value.", "By Löwdin's projections, Au's d orbitals hold 9.71 electrons, and dxy + dx²−y² − (dxz + dyz)/2 − dz² is 0.00, with z along the axis of Vzz. These counts move charge from anions to cations, so they compare only between sites with like neighbours, and to about 0.03 electron. A positive imbalance makes Vzz more positive, but uneven p orbitals, which aren't counted, often outweigh it.", "The isomer shift is against a source in Pt, from the density at the nucleus by a straight line that is fitted to the measured shifts of 12 sites. It misses those by nearly a fifth of their range, so the shift isn't given as a value."]}, "run_times": {"this_property": ["r²SCAN single point with electric field gradients (6 atoms, 2,890 k-points, 800 eV cutoff): 30 s on 16 vCPUs (AMD EPYC).", "r²SCAN single point with electric field gradients (6 atoms, 1,352 k-points, 800 eV cutoff): 53 s on 4 vCPUs (Intel Xeon).", "r²SCAN single point (6 atoms, 726 k-points): 23 s on 4 vCPUs (Intel Xeon).", "Together these used 13 vCPU-minutes."]}}